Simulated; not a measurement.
{"material": "amorphous Sc₀.₇Al₀.₃O₀.₉₁N₀.₃₉ on GaN", "family": "amorphous insulators on GaN and silicon carbide", "design": {"channel": "GaN", "host": "Sc", "guest": "Al", "share": 0.3, "nitrogen": 0.3}, "what": "one periodic stack of amorphous Sc₀.₇Al₀.₃O₀.₉₁N₀.₃₉ and GaN(0001), with two interfaces", "formula": "Al16Ga120Sc37H18N143O54", "method": "Quenched from the melt with the learned potential PET-MAD, and partly relaxed in r²SCAN with the channel's inner planes held. The barriers use this stack's line-up, HSE06 edges for the channel, and dielectric-dependent PBE0 edges for the vibrating glass. The channel is two mirrored halves, whose backs are capped with hydrogen and face each other across a gap.", "check_against_measurements": {"summary": "Barriers for holes were compared with 18 photoemission values from three groups, mostly of simple oxides on GaN. A change of insulator within one group's values was 0.63 eV off, against 1.03 eV for predicting no change, but among the metal oxides alone it was hardly better than predicting no change. Barriers for electrons failed the same check (1.6 eV off, no better than no change), and oxynitrides, the interface's own dipole and the other properties are unchecked.", "properties": {"barrier for holes": {"bar": "missed, with an error in a change of 0.63 eV, where 0.5 was allowed and predicting no change gives 1.03", "least_change_taken_as_resolved": "0.65 eV"}}, "failed": {"barrier for electrons": "an error in a change of 1.63 eV, against a bar of 0.50 and 1.60 for predicting no change"}}, "known_limit": "Against 12 measured cases on GaN and SiC, ten of this method's conduction edges were within about 0.8 eV, as often high as low. MgO's was about 3 eV too low, and that of an oxide of Al and Ti 1.5 eV too high. So a change in the barrier for electrons between insulators was no better than predicting none.", "caveats": ["By our own rule, a cell is partly crystallised if its cations' strongest Bragg peak is over half a perfect crystal's. Glassy ones have 0.15 to 0.4 of it, and some lie between.", "The hybrid's gaps of these glasses can miss those of real films by about 2 eV either way. Silica's is 9.9 eV against a measured 8.9 (Afanas'ev and Stesmans, 2000), and MgO's barriers on GaN are 2.3 eV for holes and 0.1 for electrons, against a measured 1.2 and 2.8 (Supardan and colleagues, 2019)."], "quench_ps": 13.8, "partly_crystallised": false, "strongest_bragg_peak_of_the_cations": 0.419, "barriers_ev": {"electrons": 1.098, "holes": 0.122}, "r2scan_gap_at_one_k_point_ev": 1.893, "largest_force_left_ev_angstrom": 0.042, "structure_from_learned_potential": {"lattice_angstrom": [[9.567, 5.524, 0.0], [-9.567, 5.524, 0.0], [0.0, 0.0, 46.875]], "sites_fractional": [["Ga", 0.0007, 0.4947, 0.599], ["Ga", 0.1684, 0.8302, 0.599], ["Ga", 0.0024, 0.9948, 0.5992], ["Ga", 0.1701, 0.3309, 0.5983], ["Ga", 0.3359, 0.667, 0.5982], ["Ga", 0.335, 0.1622, 0.5979], ["Ga", 0.5065, 0.4986, 0.5964], ["Ga", 0.6726, 0.8315, 0.5998], ["Ga", 0.5054, 0.9986, 0.5993], ["Ga", 0.6692, 0.3261, 0.5969], ["Ga", 0.832, 0.6622, 0.6006], ["Ga", 0.8383, 0.1648, 0.6001], ["N", 0.1669, 0.6634, 0.5855], ["N", 0.336, 0.9956, 0.5854], ["N", 0.1685, 0.1619, 0.5849], ["N", 0.337, 0.4992, 0.5853], ["N", 0.5046, 0.833, 0.5852], ["N", 0.5016, 0.3288, 0.5845], ["N", 0.6702, 0.6658, 0.5841], ["N", 0.8382, 0.9984, 0.5853], ["N", 0.6709, 0.1619, 0.5846], ["N", 0.8344, 0.4963, 0.585], ["N", 0.001, 0.8283, 0.5857], ["N", 0.0039, 0.3314, 0.585], ["Ga", 0.1664, 0.6661, 0.5434], ["Ga", 0.3339, 0.9991, 0.5434], ["Ga", 0.1664, 0.1656, 0.5432], ["Ga", 0.3336, 0.5, 0.5432], ["Ga", 0.5013, 0.8337, 0.5435], ["Ga", 0.5002, 0.3326, 0.5427], ["Ga", 0.6679, 0.6674, 0.543], ["Ga", 0.8339, 0.9999, 0.5437], ["Ga", 0.6674, 0.1656, 0.5431], ["Ga", 0.8338, 0.5002, 0.5434], ["Ga", 0.9997, 0.8326, 0.5437], ["Ga", 0.0001, 0.333, 0.5434], ["N", 0.0, 0.5, 0.5295], ["N", 0.1667, 0.8333, 0.5295], ["N", 0.0, 0.0, 0.5295], ["N", 0.1667, 0.3333, 0.5295], ["N", 0.3333, 0.6667, 0.5295], ["N", 0.3333, 0.1667, 0.5295], ["N", 0.5, 0.5, 0.5295], ["N", 0.6667, 0.8333, 0.5295], ["N", 0.5, 0.0, 0.5295], ["N", 0.6667, 0.3333, 0.5295], ["N", 0.8333, 0.6667, 0.5295], ["N", 0.8333, 0.1667, 0.5295], ["Ga", 0.0, 0.5, 0.4877], ["Ga", 0.1667, 0.8333, 0.4877], ["Ga", 0.0, 0.0, 0.4877], ["Ga", 0.1667, 0.3333, 0.4877], ["Ga", 0.3333, 0.6667, 0.4877], ["Ga", 0.3333, 0.1667, 0.4877], ["Ga", 0.5, 0.5, 0.4877], ["Ga", 0.6667, 0.8333, 0.4877], ["Ga", 0.5, 0.0, 0.4877], ["Ga", 0.6667, 0.3333, 0.4877], ["Ga", 0.8333, 0.6667, 0.4877], ["Ga", 0.8333, 0.1667, 0.4877], ["N", 0.1667, 0.6667, 0.4741], ["N", 0.3333, 1.0, 0.4741], ["N", 0.1667, 0.1667, 0.4741], ["N", 0.3333, 0.5, 0.4741], ["N", 0.5, 0.8333, 0.4741], ["N", 0.5, 0.3333, 0.4741], ["N", 0.6667, 0.6667, 0.4741], ["N", 0.8333, 1.0, 0.4741], ["N", 0.6667, 0.1667, 0.4741], ["N", 0.8333, 0.5, 0.4741], ["N", 0.0, 0.8333, 0.4741], ["N", 1.0, 0.3333, 0.4741], ["Ga", 0.1667, 0.6667, 0.4323], ["Ga", 0.3333, 1.0, 0.4323], ["Ga", 0.1667, 0.1667, 0.4323], ["Ga", 0.3333, 0.5, 0.4323], ["Ga", 0.5, 0.8333, 0.4323], ["Ga", 0.5, 0.3333, 0.4323], ["Ga", 0.6667, 0.6667, 0.4323], ["Ga", 0.8333, 1.0, 0.4323], ["Ga", 0.6667, 0.1667, 0.4323], ["Ga", 0.8333, 0.5, 0.4323], ["Ga", 0.0, 0.8333, 0.4323], ["Ga", 1.0, 0.3333, 0.4323], ["N", 0.0, 0.5, 0.4187], ["N", 0.1667, 0.8333, 0.4187], ["N", 0.0, 0.0, 0.4187], ["N", 0.1667, 0.3333, 0.4187], ["N", 0.3333, 0.6667, 0.4187], ["N", 0.3333, 0.1667, 0.4187], ["N", 0.5, 0.5, 0.4187], ["N", 0.6667, 0.8333, 0.4187], ["N", 0.5, 0.0, 0.4187], ["N", 0.6667, 0.3333, 0.4187], ["N", 0.8333, 0.6667, 0.4187], ["N", 0.8333, 0.1667, 0.4187], ["Ga", 0.0, 0.5, 0.3769], ["Ga", 0.1667, 0.8333, 0.3769], ["Ga", 0.0, 0.0, 0.3769], ["Ga", 0.1667, 0.3333, 0.3769], ["Ga", 0.3333, 0.6667, 0.3769], ["Ga", 0.3333, 0.1667, 0.3769], ["Ga", 0.5, 0.5, 0.3769], ["Ga", 0.6667, 0.8333, 0.3769], ["Ga", 0.5, 0.0, 0.3769], ["Ga", 0.6667, 0.3333, 0.3769], ["Ga", 0.8333, 0.6667, 0.3769], ["Ga", 0.8333, 0.1667, 0.3769], ["N", 0.1667, 0.6667, 0.3633], ["N", 0.3333, 1.0, 0.3633], ["N", 0.1667, 0.1667, 0.3633], ["N", 0.3333, 0.5, 0.3633], ["N", 0.5, 0.8333, 0.3633], ["N", 0.5, 0.3333, 0.3633], ["N", 0.6667, 0.6667, 0.3633], ["N", 0.8333, 1.0, 0.3633], ["N", 0.6667, 0.1667, 0.3633], ["N", 0.8333, 0.5, 0.3633], ["N", 0.0, 0.8333, 0.3633], ["N", 1.0, 0.3333, 0.3633], ["H", 0.3333, 1.0, 0.3415], ["H", 0.1667, 0.1667, 0.3415], ["H", 0.3333, 0.5, 0.3415], ["H", 0.5, 0.8333, 0.3415], ["H", 0.6667, 0.6667, 0.3415], ["H", 0.6667, 0.1667, 0.3415], ["H", 0.8333, 0.5, 0.3415], ["H", 0.0, 0.8333, 0.3415], ["H", 1.0, 0.3333, 0.3415], ["Ga", 0.9931, 0.5037, 0.9961], ["Ga", 0.1675, 0.8328, 0.999], ["Ga", 0.9972, 0.0026, 0.0009], ["Ga", 0.1612, 0.3358, 0.9974], ["Ga", 0.3274, 0.6589, 0.998], ["Ga", 0.3311, 0.1673, 0.0074], ["Ga", 0.4977, 0.5007, 0.9988], ["Ga", 0.668, 0.835, 0.0006], ["Ga", 0.5031, 0.0003, 0.9998], ["Ga", 0.6627, 0.3298, 0.0022], ["Ga", 0.8273, 0.6654, 0.9984], ["Ga", 0.8317, 0.1706, 0.0035], ["N", 0.1627, 0.6654, 0.0129], ["N", 0.334, 0.0001, 0.0132], ["N", 0.1647, 0.1697, 0.0138], ["N", 0.3289, 0.4953, 0.0136], ["N", 0.4961, 0.8301, 0.0127], ["N", 0.4979, 0.3341, 0.0142], ["N", 0.6653, 0.6656, 0.0141], ["N", 0.8324, 0.0027, 0.015], ["N", 0.6624, 0.1643, 0.0154], ["N", 0.8284, 0.5011, 0.0132], ["N", 0.9981, 0.8328, 0.0115], ["N", 0.9991, 0.3406, 0.0134], ["Ga", 0.1661, 0.6654, 0.0544], ["Ga", 0.3335, 0.9981, 0.056], ["Ga", 0.1648, 0.168, 0.0561], ["Ga", 0.3327, 0.4996, 0.0548], ["Ga", 0.4991, 0.832, 0.0548], ["Ga", 0.5014, 0.3358, 0.0563], ["Ga", 0.6669, 0.6663, 0.0553], ["Ga", 0.8326, 0.9997, 0.0561], ["Ga", 0.666, 0.166, 0.0564], ["Ga", 0.8344, 0.5011, 0.0549], ["Ga", 0.9994, 0.8325, 0.0547], ["Ga", 0.0012, 0.3359, 0.0549], ["N", 0.0, 0.5, 0.0691], ["N", 0.1667, 0.8333, 0.0691], ["N", 0.0, 0.0, 0.0691], ["N", 0.1667, 0.3333, 0.0691], ["N", 0.3333, 0.6667, 0.0691], ["N", 0.3333, 0.1667, 0.0691], ["N", 0.5, 0.5, 0.0691], ["N", 0.6667, 0.8333, 0.0691], ["N", 0.5, 0.0, 0.0691], ["N", 0.6667, 0.3333, 0.0691], ["N", 0.8333, 0.6667, 0.0691], ["N", 0.8333, 0.1667, 0.0691], ["Ga", 0.0, 0.5, 0.1108], ["Ga", 0.1667, 0.8333, 0.1108], ["Ga", 0.0, 0.0, 0.1108], ["Ga", 0.1667, 0.3333, 0.1108], ["Ga", 0.3333, 0.6667, 0.1108], ["Ga", 0.3333, 0.1667, 0.1108], ["Ga", 0.5, 0.5, 0.1108], ["Ga", 0.6667, 0.8333, 0.1108], ["Ga", 0.5, 0.0, 0.1108], ["Ga", 0.6667, 0.3333, 0.1108], ["Ga", 0.8333, 0.6667, 0.1108], ["Ga", 0.8333, 0.1667, 0.1108], ["N", 0.1667, 0.6667, 0.1245], ["N", 0.3333, 1.0, 0.1245], ["N", 0.1667, 0.1667, 0.1245], ["N", 0.3333, 0.5, 0.1245], ["N", 0.5, 0.8333, 0.1245], ["N", 0.5, 0.3333, 0.1245], ["N", 0.6667, 0.6667, 0.1245], ["N", 0.8333, 1.0, 0.1245], ["N", 0.6667, 0.1667, 0.1245], ["N", 0.8333, 0.5, 0.1245], ["N", 0.0, 0.8333, 0.1245], ["N", 1.0, 0.3333, 0.1245], ["Ga", 0.1667, 0.6667, 0.1662], ["Ga", 0.3333, 1.0, 0.1662], ["Ga", 0.1667, 0.1667, 0.1662], ["Ga", 0.3333, 0.5, 0.1662], ["Ga", 0.5, 0.8333, 0.1662], ["Ga", 0.5, 0.3333, 0.1662], ["Ga", 0.6667, 0.6667, 0.1662], ["Ga", 0.8333, 1.0, 0.1662], ["Ga", 0.6667, 0.1667, 0.1662], ["Ga", 0.8333, 0.5, 0.1662], ["Ga", 0.0, 0.8333, 0.1662], ["Ga", 1.0, 0.3333, 0.1662], ["N", 0.0, 0.5, 0.1799], ["N", 0.1667, 0.8333, 0.1799], ["N", 0.0, 0.0, 0.1799], ["N", 0.1667, 0.3333, 0.1799], ["N", 0.3333, 0.6667, 0.1799], ["N", 0.3333, 0.1667, 0.1799], ["N", 0.5, 0.5, 0.1799], ["N", 0.6667, 0.8333, 0.1799], ["N", 0.5, 0.0, 0.1799], ["N", 0.6667, 0.3333, 0.1799], ["N", 0.8333, 0.6667, 0.1799], ["N", 0.8333, 0.1667, 0.1799], ["Ga", 0.0, 0.5, 0.2216], ["Ga", 0.1667, 0.8333, 0.2216], ["Ga", 0.0, 0.0, 0.2216], ["Ga", 0.1667, 0.3333, 0.2216], ["Ga", 0.3333, 0.6667, 0.2216], ["Ga", 0.3333, 0.1667, 0.2216], ["Ga", 0.5, 0.5, 0.2216], ["Ga", 0.6667, 0.8333, 0.2216], ["Ga", 0.5, 0.0, 0.2216], ["Ga", 0.6667, 0.3333, 0.2216], ["Ga", 0.8333, 0.6667, 0.2216], ["Ga", 0.8333, 0.1667, 0.2216], ["N", 0.1667, 0.6667, 0.2353], ["N", 0.3333, 1.0, 0.2353], ["N", 0.1667, 0.1667, 0.2353], ["N", 0.3333, 0.5, 0.2353], ["N", 0.5, 0.8333, 0.2353], ["N", 0.5, 0.3333, 0.2353], ["N", 0.6667, 0.6667, 0.2353], ["N", 0.8333, 1.0, 0.2353], ["N", 0.6667, 0.1667, 0.2353], ["N", 0.8333, 0.5, 0.2353], ["N", 0.0, 0.8333, 0.2353], ["N", 1.0, 0.3333, 0.2353], ["H", 0.3333, 1.0, 0.257], ["H", 0.1667, 0.1667, 0.257], ["H", 0.3333, 0.5, 0.257], ["H", 0.5, 0.8333, 0.257], ["H", 0.6667, 0.6667, 0.257], ["H", 0.6667, 0.1667, 0.257], ["H", 0.8333, 0.5, 0.257], ["H", 0.0, 0.8333, 0.257], ["H", 1.0, 0.3333, 0.257], ["O", 0.183, 0.3116, 0.6372], ["Sc", 0.4971, 0.667, 0.7169], ["Al", 0.0849, 0.8696, 0.8712], ["Sc", 0.5135, 0.204, 0.7774], ["Sc", 0.1803, 0.3672, 0.8719], ["O", 0.0066, 0.8247, 0.6884], ["Al", 0.0638, 0.7558, 0.719], ["O", 0.0282, 0.3851, 0.8969], ["N", 0.1759, 0.8706, 0.7481], ["O", 0.016, 0.1939, 0.8601], ["O", 0.3758, 0.3691, 0.8588], ["N", 0.2109, 0.1868, 0.6901], ["Al", 0.8516, 0.3406, 0.8102], ["Sc", 0.1933, 0.3485, 0.7126], ["O", 0.8612, 0.499, 0.7984], ["N", 0.0134, 0.0411, 0.7922], ["Sc", 0.6212, 0.0907, 0.8394], ["N", 0.0059, 0.3355, 0.7994], ["Sc", 0.8694, 0.1258, 0.7187], ["N", 0.6309, 0.4245, 0.7532], ["Sc", 0.8602, 0.1907, 0.8843], ["O", 0.6985, 0.1204, 0.6979], ["O", 0.8448, 0.8271, 0.8461], ["O", 0.4641, 0.3503, 0.801], ["Sc", 0.3596, 0.8241, 0.9408], ["O", 0.6026, 0.9352, 0.8096], ["Sc", 0.5007, 0.6604, 0.656], ["O", 0.6565, 0.6533, 0.6918], ["O", 0.3478, 0.2163, 0.7526], ["O", 0.8988, 0.6129, 0.7325], ["Sc", 0.5099, 0.9732, 0.7148], ["N", 0.5002, 0.5053, 0.959], ["Al", 0.3369, 0.4817, 0.9455], ["Sc", 0.6761, 0.3562, 0.8754], ["N", 0.689, 0.9941, 0.8663], ["O", 0.3478, 0.6823, 0.6377], ["O", 0.5205, 0.4933, 0.6371], ["O", 0.6066, 0.4653, 0.9004], ["Sc", 0.8252, 0.8098, 0.6663], ["O", 0.1967, 0.8473, 0.9596], ["O", 0.392, 0.5012, 0.7472], ["Sc", 0.792, 0.6752, 0.8844], ["O", 0.0208, 0.7094, 0.8514], ["N", 0.3281, 0.4959, 0.9055], ["O", 0.7142, 0.2503, 0.9118], ["N", 0.6773, 0.8261, 0.6401], ["Al", 0.8129, 0.5566, 0.7658], ["Sc", 0.8841, 0.8991, 0.9317], ["O", 0.3407, 0.0731, 0.8009], ["N", 0.9667, 0.5234, 0.9558], ["O", 0.348, 0.519, 0.8048], ["O", 0.3451, 0.1564, 0.6383], ["O", 0.8644, 0.5348, 0.8978], ["O", 0.1709, 0.8281, 0.6398], ["N", 0.185, 0.6885, 0.9071], ["O", 0.9926, 0.4899, 0.6389], ["O", 0.5134, 0.6476, 0.8614], ["Al", 0.675, 0.9106, 0.9025], ["O", 0.5254, 0.0094, 0.9595], ["N", 0.8191, 0.6447, 0.6405], ["O", 0.5183, 0.1831, 0.8562], ["O", 0.2896, 0.7172, 0.788], ["Sc", 0.0409, 0.5635, 0.8767], ["N", 0.9875, 0.8306, 0.9041], ["O", 0.3609, 0.503, 0.6874], ["O", 0.1489, 0.6994, 0.6922], ["Sc", 0.1138, 0.4953, 0.9353], ["Sc", 0.8672, 0.3305, 0.6652], ["Sc", 0.7699, 0.4578, 0.9373], ["Sc", 0.1839, 0.0297, 0.7729], ["O", 0.8123, 0.4754, 0.6806], ["O", 0.8297, 0.1825, 0.9637], ["Sc", 0.504, 0.513, 0.8258], ["Sc", 0.7906, 0.8579, 0.7753], ["Sc", 0.8624, 0.6611, 0.8226], ["O", 0.6527, 0.3082, 0.6374], ["N", 0.3777, 0.0182, 0.6873], ["N", 0.6939, 0.7513, 0.9094], ["N", 0.4954, 0.0254, 0.7573], ["O", 0.401, 0.7669, 0.7378], ["N", 0.8009, 0.0566, 0.7609], ["N", 0.3122, 0.6363, 0.9578], ["O", 0.6311, 0.7566, 0.7495], ["O", 0.7013, 0.8294, 0.9627], ["O", 0.0162, 0.9901, 0.6401], ["Al", 0.6479, 0.0423, 0.7777], ["O", 0.699, 0.5293, 0.8469], ["Al", 0.6753, 0.1654, 0.9464], ["Sc", 0.1712, 0.9914, 0.6658], ["O", 0.1963, 0.547, 0.8535], ["Al", 0.9804, 0.1825, 0.7772], ["Al", 0.3193, 0.8425, 0.7602], ["O", 0.5027, 0.8187, 0.6854], ["Sc", 0.694, 0.4987, 0.7112], ["N", 0.169, 0.0307, 0.8528], ["Al", 0.4942, 0.1595, 0.657], ["Sc", 0.6841, 0.9946, 0.6606], ["Sc", 0.3793, 0.1818, 0.7104], ["Al", 0.6441, 0.6666, 0.9457], ["O", 0.8563, 0.7191, 0.7826], ["Sc", 0.044, 0.7244, 0.9329], ["N", 0.8528, 0.0595, 0.9169], ["N", 0.5278, 0.3319, 0.6833], ["Sc", 0.6561, 0.828, 0.8401], ["O", 0.0617, 0.2378, 0.7428], ["O", 0.8542, 0.9975, 0.6865], ["Sc", 0.3576, 0.6781, 0.8859], ["N", 0.8469, 0.1681, 0.6404], ["Sc", 0.3533, 0.1795, 0.8373], ["Sc", 0.3175, 0.8086, 0.6657], ["Sc", 0.351, 0.3383, 0.6606], ["Al", 0.4759, 0.4983, 0.887], ["Sc", 0.455, 0.6826, 0.777], ["O", 0.6536, 0.299, 0.9633], ["Sc", 0.0027, 0.0352, 0.8365], ["Sc", 0.1784, 0.5279, 0.8085], ["O", 0.0057, 0.2971, 0.6907], ["N", 0.1452, 0.336, 0.956], ["Sc", 0.0158, 0.1615, 0.6595], ["O", 0.6826, 0.1998, 0.7985], ["O", 0.5132, 0.0152, 0.6399], ["O", 0.0011, 0.0369, 0.9625], ["O", 0.6221, 0.7039, 0.8048], ["O", 0.8097, 0.66, 0.9557], ["Al", 0.4556, 0.399, 0.7634], ["Sc", 0.9914, 0.649, 0.6606], ["Al", 0.6705, 0.4675, 0.6537], ["O", 0.803, 0.3022, 0.8489], ["O", 0.4925, 0.8462, 0.9089], ["Al", 0.9719, 0.1703, 0.9474]]}, "structure_after_r2scan": {"lattice_angstrom": [[9.567, 5.524, 0.0], [-9.567, 5.524, 0.0], [0.0, 0.0, 46.875]], "sites_fractional": [["Ga", 0.0005, 0.4956, 0.5992], ["Ga", 0.1686, 0.8314, 0.5991], ["Ga", 0.0026, 0.9962, 0.5992], ["Ga", 0.1705, 0.3318, 0.5982], ["Ga", 0.3359, 0.6684, 0.5984], ["Ga", 0.3353, 0.1636, 0.5979], ["Ga", 0.5064, 0.4997, 0.5966], ["Ga", 0.6725, 0.8326, 0.5998], ["Ga", 0.5054, 0.9999, 0.5993], ["Ga", 0.6694, 0.3274, 0.597], ["Ga", 0.8322, 0.6634, 0.6007], ["Ga", 0.8387, 0.1661, 0.6], ["N", 0.167, 0.6645, 0.5855], ["N", 0.3363, 0.9969, 0.5854], ["N", 0.169, 0.1629, 0.5848], ["N", 0.3374, 0.5007, 0.5853], ["N", 0.5044, 0.8343, 0.5851], ["N", 0.502, 0.33, 0.5845], ["N", 0.6701, 0.6665, 0.5842], ["N", 0.8387, 0.9995, 0.5852], ["N", 0.6708, 0.1632, 0.5845], ["N", 0.8345, 0.4971, 0.5851], ["N", 0.0015, 0.8298, 0.5857], ["N", 0.0047, 0.3329, 0.585], ["Ga", 0.1664, 0.6662, 0.5436], ["Ga", 0.3339, 0.9992, 0.5435], ["Ga", 0.1664, 0.1657, 0.5433], ["Ga", 0.3336, 0.5002, 0.5433], ["Ga", 0.5013, 0.834, 0.5436], ["Ga", 0.5003, 0.3328, 0.5429], ["Ga", 0.668, 0.6676, 0.5431], ["Ga", 0.834, 0.0, 0.5437], ["Ga", 0.6674, 0.1658, 0.5432], ["Ga", 0.8338, 0.5004, 0.5436], ["Ga", 0.9997, 0.8327, 0.5438], ["Ga", 0.0001, 0.3332, 0.5435], ["N", 0.0, 0.5, 0.5295], ["N", 0.1667, 0.8333, 0.5295], ["N", 0.0, 0.0, 0.5295], ["N", 0.1667, 0.3333, 0.5295], ["N", 0.3333, 0.6667, 0.5295], ["N", 0.3333, 0.1667, 0.5295], ["N", 0.5, 0.5, 0.5295], ["N", 0.6667, 0.8333, 0.5295], ["N", 0.5, 0.0, 0.5295], ["N", 0.6667, 0.3333, 0.5295], ["N", 0.8333, 0.6667, 0.5295], ["N", 0.8333, 0.1667, 0.5295], ["Ga", 0.0, 0.5, 0.4877], ["Ga", 0.1667, 0.8333, 0.4877], ["Ga", 0.0, 0.0, 0.4877], ["Ga", 0.1667, 0.3333, 0.4877], ["Ga", 0.3333, 0.6667, 0.4877], ["Ga", 0.3333, 0.1667, 0.4877], ["Ga", 0.5, 0.5, 0.4877], ["Ga", 0.6667, 0.8333, 0.4877], ["Ga", 0.5, 0.0, 0.4877], ["Ga", 0.6667, 0.3333, 0.4877], ["Ga", 0.8333, 0.6667, 0.4877], ["Ga", 0.8333, 0.1667, 0.4877], ["N", 0.1667, 0.6667, 0.4741], ["N", 0.3333, 1.0, 0.4741], ["N", 0.1667, 0.1667, 0.4741], ["N", 0.3333, 0.5, 0.4741], ["N", 0.5, 0.8333, 0.4741], ["N", 0.5, 0.3333, 0.4741], ["N", 0.6667, 0.6667, 0.4741], ["N", 0.8333, 1.0, 0.4741], ["N", 0.6667, 0.1667, 0.4741], ["N", 0.8333, 0.5, 0.4741], ["N", 0.0, 0.8333, 0.4741], ["N", 1.0, 0.3333, 0.4741], ["Ga", 0.1667, 0.6667, 0.4323], ["Ga", 0.3333, 1.0, 0.4323], ["Ga", 0.1667, 0.1667, 0.4323], ["Ga", 0.3333, 0.5, 0.4323], ["Ga", 0.5, 0.8333, 0.4323], ["Ga", 0.5, 0.3333, 0.4323], ["Ga", 0.6667, 0.6667, 0.4323], ["Ga", 0.8333, 1.0, 0.4323], ["Ga", 0.6667, 0.1667, 0.4323], ["Ga", 0.8333, 0.5, 0.4323], ["Ga", 0.0, 0.8333, 0.4323], ["Ga", 1.0, 0.3333, 0.4323], ["N", 0.0, 0.5, 0.4187], ["N", 0.1667, 0.8333, 0.4187], ["N", 0.0, 0.0, 0.4187], ["N", 0.1667, 0.3333, 0.4187], ["N", 0.3333, 0.6667, 0.4187], ["N", 0.3333, 0.1667, 0.4187], ["N", 0.5, 0.5, 0.4187], ["N", 0.6667, 0.8333, 0.4187], ["N", 0.5, 0.0, 0.4187], ["N", 0.6667, 0.3333, 0.4187], ["N", 0.8333, 0.6667, 0.4187], ["N", 0.8333, 0.1667, 0.4187], ["Ga", 0.0, 0.5, 0.3769], ["Ga", 0.1667, 0.8333, 0.3769], ["Ga", 0.0, 0.0, 0.3769], ["Ga", 0.1667, 0.3333, 0.3769], ["Ga", 0.3333, 0.6667, 0.3769], ["Ga", 0.3333, 0.1667, 0.3769], ["Ga", 0.5, 0.5, 0.3769], ["Ga", 0.6667, 0.8333, 0.3769], ["Ga", 0.5, 0.0, 0.3769], ["Ga", 0.6667, 0.3333, 0.3769], ["Ga", 0.8333, 0.6667, 0.3769], ["Ga", 0.8333, 0.1667, 0.3769], ["N", 0.1667, 0.6667, 0.3633], ["N", 0.3333, 1.0, 0.3633], ["N", 0.1667, 0.1667, 0.3633], ["N", 0.3333, 0.5, 0.3633], ["N", 0.5, 0.8333, 0.3633], ["N", 0.5, 0.3333, 0.3633], ["N", 0.6667, 0.6667, 0.3633], ["N", 0.8333, 1.0, 0.3633], ["N", 0.6667, 0.1667, 0.3633], ["N", 0.8333, 0.5, 0.3633], ["N", 0.0, 0.8333, 0.3633], ["N", 1.0, 0.3333, 0.3633], ["H", 0.3333, 1.0, 0.3415], ["H", 0.1667, 0.1667, 0.3415], ["H", 0.3333, 0.5, 0.3415], ["H", 0.5, 0.8333, 0.3415], ["H", 0.6667, 0.6667, 0.3415], ["H", 0.6667, 0.1667, 0.3415], ["H", 0.8333, 0.5, 0.3415], ["H", 0.0, 0.8333, 0.3415], ["H", 1.0, 0.3333, 0.3415], ["Ga", 0.9925, 0.5062, 0.9958], ["Ga", 0.1668, 0.835, 0.9988], ["Ga", 0.9964, 0.0054, 0.0003], ["Ga", 0.1605, 0.3385, 0.9969], ["Ga", 0.3264, 0.6619, 0.9977], ["Ga", 0.3311, 0.1695, 0.0069], ["Ga", 0.4969, 0.5035, 0.9983], ["Ga", 0.6676, 0.8367, 0.0006], ["Ga", 0.503, 0.0028, 0.9996], ["Ga", 0.6622, 0.3322, 0.002], ["Ga", 0.8261, 0.667, 0.9979], ["Ga", 0.831, 0.1727, 0.0032], ["N", 0.162, 0.6678, 0.0129], ["N", 0.3339, 0.0022, 0.0132], ["N", 0.1646, 0.1716, 0.0135], ["N", 0.3283, 0.498, 0.0134], ["N", 0.4962, 0.8327, 0.0126], ["N", 0.4976, 0.3366, 0.0141], ["N", 0.665, 0.6673, 0.014], ["N", 0.8319, 0.005, 0.0149], ["N", 0.6621, 0.1666, 0.0154], ["N", 0.828, 0.5031, 0.013], ["N", 0.9971, 0.8352, 0.0112], ["N", 0.9984, 0.3422, 0.0133], ["Ga", 0.1658, 0.6655, 0.0543], ["Ga", 0.3335, 0.9983, 0.0558], ["Ga", 0.1647, 0.1682, 0.0558], ["Ga", 0.3324, 0.4997, 0.0546], ["Ga", 0.4989, 0.8321, 0.0546], ["Ga", 0.5014, 0.3361, 0.0561], ["Ga", 0.6668, 0.6663, 0.0551], ["Ga", 0.8326, 0.0001, 0.0559], ["Ga", 0.6659, 0.1661, 0.0563], ["Ga", 0.8344, 0.5015, 0.0548], ["Ga", 0.999, 0.8326, 0.0543], ["Ga", 0.0012, 0.3363, 0.0548], ["N", 0.0, 0.5, 0.0691], ["N", 0.1667, 0.8333, 0.0691], ["N", 0.0, 0.0, 0.0691], ["N", 0.1667, 0.3333, 0.0691], ["N", 0.3333, 0.6667, 0.0691], ["N", 0.3333, 0.1667, 0.0691], ["N", 0.5, 0.5, 0.0691], ["N", 0.6667, 0.8333, 0.0691], ["N", 0.5, 0.0, 0.0691], ["N", 0.6667, 0.3333, 0.0691], ["N", 0.8333, 0.6667, 0.0691], ["N", 0.8333, 0.1667, 0.0691], ["Ga", 0.0, 0.5, 0.1108], ["Ga", 0.1667, 0.8333, 0.1108], ["Ga", 0.0, 0.0, 0.1108], ["Ga", 0.1667, 0.3333, 0.1108], ["Ga", 0.3333, 0.6667, 0.1108], ["Ga", 0.3333, 0.1667, 0.1108], ["Ga", 0.5, 0.5, 0.1108], ["Ga", 0.6667, 0.8333, 0.1108], ["Ga", 0.5, 0.0, 0.1108], ["Ga", 0.6667, 0.3333, 0.1108], ["Ga", 0.8333, 0.6667, 0.1108], ["Ga", 0.8333, 0.1667, 0.1108], ["N", 0.1667, 0.6667, 0.1245], ["N", 0.3333, 1.0, 0.1245], ["N", 0.1667, 0.1667, 0.1245], ["N", 0.3333, 0.5, 0.1245], ["N", 0.5, 0.8333, 0.1245], ["N", 0.5, 0.3333, 0.1245], ["N", 0.6667, 0.6667, 0.1245], ["N", 0.8333, 1.0, 0.1245], ["N", 0.6667, 0.1667, 0.1245], ["N", 0.8333, 0.5, 0.1245], ["N", 0.0, 0.8333, 0.1245], ["N", 1.0, 0.3333, 0.1245], ["Ga", 0.1667, 0.6667, 0.1662], ["Ga", 0.3333, 1.0, 0.1662], ["Ga", 0.1667, 0.1667, 0.1662], ["Ga", 0.3333, 0.5, 0.1662], ["Ga", 0.5, 0.8333, 0.1662], ["Ga", 0.5, 0.3333, 0.1662], ["Ga", 0.6667, 0.6667, 0.1662], ["Ga", 0.8333, 1.0, 0.1662], ["Ga", 0.6667, 0.1667, 0.1662], ["Ga", 0.8333, 0.5, 0.1662], ["Ga", 0.0, 0.8333, 0.1662], ["Ga", 1.0, 0.3333, 0.1662], ["N", 0.0, 0.5, 0.1799], ["N", 0.1667, 0.8333, 0.1799], ["N", 0.0, 0.0, 0.1799], ["N", 0.1667, 0.3333, 0.1799], ["N", 0.3333, 0.6667, 0.1799], ["N", 0.3333, 0.1667, 0.1799], ["N", 0.5, 0.5, 0.1799], ["N", 0.6667, 0.8333, 0.1799], ["N", 0.5, 0.0, 0.1799], ["N", 0.6667, 0.3333, 0.1799], ["N", 0.8333, 0.6667, 0.1799], ["N", 0.8333, 0.1667, 0.1799], ["Ga", 0.0, 0.5, 0.2216], ["Ga", 0.1667, 0.8333, 0.2216], ["Ga", 0.0, 0.0, 0.2216], ["Ga", 0.1667, 0.3333, 0.2216], ["Ga", 0.3333, 0.6667, 0.2216], ["Ga", 0.3333, 0.1667, 0.2216], ["Ga", 0.5, 0.5, 0.2216], ["Ga", 0.6667, 0.8333, 0.2216], ["Ga", 0.5, 0.0, 0.2216], ["Ga", 0.6667, 0.3333, 0.2216], ["Ga", 0.8333, 0.6667, 0.2216], ["Ga", 0.8333, 0.1667, 0.2216], ["N", 0.1667, 0.6667, 0.2353], ["N", 0.3333, 1.0, 0.2353], ["N", 0.1667, 0.1667, 0.2353], ["N", 0.3333, 0.5, 0.2353], ["N", 0.5, 0.8333, 0.2353], ["N", 0.5, 0.3333, 0.2353], ["N", 0.6667, 0.6667, 0.2353], ["N", 0.8333, 1.0, 0.2353], ["N", 0.6667, 0.1667, 0.2353], ["N", 0.8333, 0.5, 0.2353], ["N", 0.0, 0.8333, 0.2353], ["N", 1.0, 0.3333, 0.2353], ["H", 0.3333, 1.0, 0.257], ["H", 0.1667, 0.1667, 0.257], ["H", 0.3333, 0.5, 0.257], ["H", 0.5, 0.8333, 0.257], ["H", 0.6667, 0.6667, 0.257], ["H", 0.6667, 0.1667, 0.257], ["H", 0.8333, 0.5, 0.257], ["H", 0.0, 0.8333, 0.257], ["H", 1.0, 0.3333, 0.257], ["O", 0.1829, 0.3125, 0.6369], ["Sc", 0.4949, 0.6739, 0.7171], ["Al", 0.0796, 0.878, 0.8712], ["Sc", 0.5112, 0.2153, 0.7771], ["Sc", 0.1749, 0.3751, 0.8711], ["O", 0.0057, 0.8289, 0.6882], ["Al", 0.0631, 0.7632, 0.719], ["O", 0.0237, 0.3926, 0.8965], ["N", 0.1751, 0.8854, 0.7471], ["O", 0.0103, 0.2027, 0.8593], ["O", 0.3687, 0.3766, 0.8578], ["N", 0.2097, 0.1885, 0.6898], ["Al", 0.8493, 0.3503, 0.8097], ["Sc", 0.1932, 0.3515, 0.7127], ["O", 0.8607, 0.5095, 0.7982], ["N", 0.0072, 0.0481, 0.7924], ["Sc", 0.6188, 0.1008, 0.8385], ["N", 0.0034, 0.3454, 0.7986], ["Sc", 0.8699, 0.1324, 0.7183], ["N", 0.6288, 0.4338, 0.753], ["Sc", 0.8556, 0.199, 0.8837], ["O", 0.7007, 0.1294, 0.6967], ["O", 0.8387, 0.8344, 0.8456], ["O", 0.4597, 0.3625, 0.8], ["Sc", 0.3564, 0.829, 0.9404], ["O", 0.599, 0.9447, 0.8086], ["Sc", 0.5, 0.6624, 0.6563], ["O", 0.655, 0.6574, 0.6917], ["O", 0.3451, 0.2273, 0.7517], ["O", 0.8984, 0.62, 0.7325], ["Sc", 0.5129, 0.9813, 0.7145], ["N", 0.498, 0.5095, 0.9585], ["Al", 0.3351, 0.4877, 0.9451], ["Sc", 0.6702, 0.3643, 0.8745], ["N", 0.6844, 0.0021, 0.8659], ["O", 0.3488, 0.6859, 0.6378], ["O", 0.5201, 0.4956, 0.6371], ["O", 0.5999, 0.4726, 0.8993], ["Sc", 0.8244, 0.8124, 0.6666], ["O", 0.194, 0.8511, 0.9596], ["O", 0.389, 0.5107, 0.7471], ["Sc", 0.7866, 0.6809, 0.8838], ["O", 0.0149, 0.7171, 0.8517], ["N", 0.3223, 0.5027, 0.9052], ["O", 0.7101, 0.2567, 0.9118], ["N", 0.6769, 0.8283, 0.6399], ["Al", 0.8111, 0.5656, 0.7657], ["Sc", 0.8805, 0.9063, 0.9311], ["O", 0.3369, 0.0855, 0.8002], ["N", 0.9657, 0.5271, 0.9556], ["O", 0.3427, 0.5319, 0.8045], ["O", 0.3461, 0.1594, 0.6382], ["O", 0.8587, 0.5396, 0.8975], ["O", 0.1705, 0.8296, 0.6398], ["N", 0.1811, 0.6948, 0.9071], ["O", 0.9899, 0.4913, 0.6389], ["O", 0.5089, 0.6551, 0.8613], ["Al", 0.6707, 0.9173, 0.9019], ["O", 0.5232, 0.0137, 0.9594], ["N", 0.818, 0.6462, 0.6406], ["O", 0.5141, 0.191, 0.8553], ["O", 0.2842, 0.7294, 0.7873], ["Sc", 0.0353, 0.5701, 0.8764], ["N", 0.9828, 0.8356, 0.9041], ["O", 0.361, 0.5054, 0.6874], ["O", 0.1485, 0.7056, 0.6926], ["Sc", 0.1129, 0.5012, 0.9346], ["Sc", 0.8635, 0.3307, 0.6655], ["Sc", 0.768, 0.46, 0.937], ["Sc", 0.1795, 0.041, 0.7724], ["O", 0.8113, 0.4789, 0.6806], ["O", 0.8268, 0.1876, 0.9636], ["Sc", 0.4963, 0.5213, 0.8252], ["Sc", 0.7849, 0.8663, 0.7755], ["Sc", 0.8586, 0.6709, 0.8222], ["O", 0.6525, 0.3104, 0.6374], ["N", 0.3779, 0.0213, 0.6868], ["N", 0.6909, 0.759, 0.9093], ["N", 0.4933, 0.0381, 0.7563], ["O", 0.4009, 0.7793, 0.7377], ["N", 0.7977, 0.0663, 0.7602], ["N", 0.3109, 0.6418, 0.9576], ["O", 0.6281, 0.7668, 0.7492], ["O", 0.7007, 0.8321, 0.9628], ["O", 0.0157, 0.9928, 0.64], ["Al", 0.6454, 0.0538, 0.777], ["O", 0.6953, 0.5368, 0.8464], ["Al", 0.6724, 0.1697, 0.9461], ["Sc", 0.1707, 0.9941, 0.6655], ["O", 0.1911, 0.5559, 0.8531], ["Al", 0.9771, 0.1907, 0.7771], ["Al", 0.317, 0.856, 0.7596], ["O", 0.5036, 0.824, 0.6854], ["Sc", 0.6931, 0.5043, 0.711], ["N", 0.1639, 0.0381, 0.8526], ["Al", 0.4941, 0.1619, 0.6571], ["Sc", 0.6837, 0.9973, 0.6605], ["Sc", 0.378, 0.1831, 0.7105], ["Al", 0.6427, 0.6708, 0.9452], ["O", 0.8504, 0.7269, 0.7821], ["Sc", 0.0393, 0.7297, 0.9329], ["N", 0.8497, 0.0673, 0.9163], ["N", 0.5272, 0.3344, 0.6833], ["Sc", 0.6509, 0.8354, 0.8397], ["O", 0.0614, 0.2409, 0.7429], ["O", 0.8529, 0.0011, 0.6864], ["Sc", 0.353, 0.685, 0.8851], ["N", 0.8473, 0.1709, 0.6401], ["Sc", 0.3471, 0.1864, 0.8369], ["Sc", 0.3175, 0.8122, 0.666], ["Sc", 0.3507, 0.3409, 0.6607], ["Al", 0.4682, 0.5029, 0.8862], ["Sc", 0.45, 0.6946, 0.7768], ["O", 0.6512, 0.3027, 0.9633], ["Sc", 0.9968, 0.0423, 0.8365], ["Sc", 0.1723, 0.5392, 0.808], ["O", 0.0068, 0.301, 0.6905], ["N", 0.1431, 0.3412, 0.9556], ["Sc", 0.0164, 0.1647, 0.6596], ["O", 0.6806, 0.2105, 0.7977], ["O", 0.5146, 0.0186, 0.6397], ["O", 0.998, 0.0439, 0.9621], ["O", 0.6166, 0.7127, 0.8045], ["O", 0.807, 0.6611, 0.9554], ["Al", 0.4531, 0.4088, 0.7627], ["Sc", 0.9903, 0.6497, 0.661], ["Al", 0.6699, 0.4691, 0.6539], ["O", 0.7993, 0.3105, 0.8484], ["O", 0.4878, 0.8517, 0.9081], ["Al", 0.9686, 0.1768, 0.9469]]}, "definitions": "The barrier for holes is the channel's valence edge less the insulator's, and that for electrons is the insulator's conduction edge less the channel's. By our own rule, the glass's valence edge passes over one filled level for every 20 anions, which in oxides usually puts it 0.2 to 0.7 eV under the highest, and with nitrogen can put it further. Its conduction edge passes over up to as many empty levels that are spread over fewer than ten atoms.", "run_times": ["r²SCAN and HSE06 on the channel's crystal (4 atoms): 11 s on 16 vCPUs (Intel Xeon).", "melt, quench and vibrations of the glass with PET-MAD, 6 runs (115 atoms): 3,488 to 3,741 s each on 4 vCPUs (AMD EPYC).", "r²SCAN relaxation of the glass in the DFT code, 6 runs (115 atoms): 104 to 946 s each on 16 vCPUs (AMD EPYC, Intel Xeon).", "levels of the glass in the DFT code, once with HSE06 and twice with dielectric-dependent PBE0, 6 runs (115 atoms): 232 to 732 s each on 16 vCPUs (AMD EPYC, Intel Xeon).", "melt and quench of the insulator on the channel with PET-MAD, 10 runs (298 atoms): 1,463 to 2,697 s each on 16 vCPUs (AMD EPYC).", "r²SCAN relaxation of the stack in the DFT code, 10 runs (388 atoms): 318 to 894 s each on 16 vCPUs (AMD EPYC, Intel Xeon)."]}